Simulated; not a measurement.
{"formula": "YScGaGe", "space_group": "Amm2", "property": "Bader charges", "method": {"name": "r²SCAN, with Bader's analysis of the density", "program": "our DFT code", "known_error": "In our tests on over 100 crystals, our DFT code's and VASP's mean charges of an element differed by 0.01 e in the median, and by about 0.3 e at most, in perchlorates, where our DFT code's match a calculation with all the electrons."}, "notes": ["A Bader charge is not an oxidation state: in a salt it's usually smaller, and in an alloy it also counts how the atoms share the space.", "Our own script averages the atoms' charges, and gives any maximum of the density on a bond between two like atoms of a non-metal or metalloid to those atoms.", "Electrons between the atoms, as in an electride, count as an atom's unless the density has a maximum there."], "caution": "The crystal's structure or ground state is in some doubt; see the notes after the results.", "values": {"mean_charges_e": {"Y": 1.54, "Sc": 1.48, "Ga": -1.33, "Ge": -1.69}, "mean_basin_volumes_Å3": {"Y": 16.7, "Sc": 13.3, "Ga": 26.4, "Ge": 29.2}}, "structure": {"cell": {"a": 3.903, "b": 4.187, "c": 10.476}, "sites": [["Y", "2a", 0, 0, 0], ["Sc", "2b", 0.5, 0, 0.2785], ["Ga", "2b", 0.5, 0, 0.563], ["Ge", "2a", 0, 0, 0.722]], "relaxed_in": "r²SCAN", "starting_structure": "a calculated one from the Alexandria database"}, "ground_state": {"method": "r²SCAN", "program": "our DFT code", "energy_above_hull_meV_per_atom": 53, "magnetic_order": "antiferromagnetic"}, "notes_on_the_results": {"notes": ["The remaining notes are on the crystal's structure and ground state.", "Only some starts reach its moments, and DFT often gives such a metal moments that the real one lacks, so this one's may not be real."]}, "run_times": {"this_property": ["Our DFT code, r²SCAN single point with Bader charges (8 atoms, 1,248 k-points, spin-polarised): 70 s on 16 vCPUs (AMD EPYC)."]}}